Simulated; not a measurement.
{"formula": "Ga3Al13", "space_group": "Amm2", "property": "optical response and colour of a metal", "method": {"name": "r²SCAN", "program": "dft", "known_error": "In our tests on 21 metals, its reflectance near 633 nm missed the measured one by 4 percentage points in the median, but by 19 to 28 in copper, TiN and AuAl₂, and in an earlier test by 38 in VN."}, "notes": ["The spectrum is that of independent particles, without local fields or spin–orbit coupling. The free electrons' damping isn't calculated, but taken as 0.1 eV. The transitions between bands are smeared by 0.1 eV, and their lifetimes, which would smooth peaks and dips, are left out.", "A reflectance is a flat surface's at normal incidence, and the colour is that of its mirror reflection in daylight. They and ε are means over polarisations. The film is free-standing and has that mean ε, and the sunlight is AM1.5G. The sphere is far smaller than the wavelength, and a value for a range is a mean over photon energy.", "The lowest plasmon is taken as the first energy at which ε₁ rises through zero with an ε₂ under 2, or under 5 if that zero is sharp. The strongest peak of energy loss can lie far higher. Over 8 eV ε₁ often grazes zero, so the plasmon can be many eV wide, and another zero could have counted. Its energy hasn't been tested against measurement."], "values": {"unscreened_plasma_energy_of_free_electrons_eV": 10.52, "least_unscreened_plasma_energy_over_polarisations_eV": 10.29, "polarisation_of_plasmon_and_onset": "none, as they are those of the mean ε", "lowest_plasmon_eV": 15.35, "interband_onset_eV": null, "reflectance_percent": {"450 nm": 91, "550 nm": 91, "633 nm": 89, "650 nm": 89}, "permittivity_at_633_nm": {"ε1": -60, "ε2": 31}, "interband_ε2": {"0.5 eV": 220, "0.75 eV": 68, "1 eV": 30, "1.25 eV": 24, "1.5 eV": 34, "2 eV": 27, "3 eV": 6.5, "5 eV": 1.3}, "plasmonic_quality_−ε1/ε2_at_633_nm": 1.9, "colour_CIELAB": {"L*": 96, "a*": 0, "b*": -1, "C*": 1}, "sunlight_absorbed_by_an_opaque_piece_percent": 9, "daylight_through_a_10_nm_film_percent": 7, "width_of_hyperbolic_range_eV": 0.0, "absorption_of_a_small_sphere_in_water_um2_per_um3": {"400 to 700 nm": 2.3, "700 to 1350 nm": 0.89}, "mean_interband_ε2_from_800_to_2500_nm": 57}, "structure": {"cell": {"a": 7.95, "b": 8.043, "c": 8.053}, "sites": [["Ga", "2a", 0, 0, 0], ["Ga", "4c", 0.2537, 0, 0.2582], ["Al", "2a", 0, 0, 0.5067], ["Al", "2b", 0.5, 0, 0.0047], ["Al", "2b", 0.5, 0, 0.5076], ["Al", "4c", 0.2502, 0, 0.7547], ["Al", "4d", 0, 0.2482, 0.2542], ["Al", "4e", 0.5, 0.2479, 0.7559], ["Al", "8f", 0.2507, 0.2502, 0.506]], "relaxed_in": "r²SCAN", "starting_structure": "a calculated one from the Alexandria database"}, "ground_state": {"method": "r²SCAN", "program": "dft", "energy_above_hull_meV_per_atom": 40, "magnetic_order": "none"}, "notes_on_the_results": {"notes": ["The free electrons' plasma energy is 10.52 eV (10.3 along a, 10.7 along b and 10.5 along c). With the transitions between bands, the lowest plasmon lies at 15.35 eV, where the mean ε₁ rises through zero and ε₂, with the free electrons' part, is 0.04.", "Up to 8 eV, the mean ε₂ of the transitions between bands has a local peak of 49 at 1.7 eV. It is already over 1 at 0.3 eV, the lowest energy that is looked at, so no onset is given. A clear window, in which it stays under 1 just above the plasmon, is looked for only where the plasmon lies under 5 eV.", "Between 0.5 and 5 eV, a small sphere of it in water absorbs with its most prominent peak at 1.60 eV, where its cross-section for each volume is 1.9 μm² per μm³ and ε is −41 + 38i for the polarisation that absorbs most. By 5 eV that cross-section has risen further, to 19. The sphere's plasmon needs ε₁ near −3.5 and a small ε₂."]}, "run_times": {"this_property": ["r²SCAN single point with independent-particle optics (16 atoms, 256 k-points, 121 bands, k·p interpolation between the k-points): 1.9 min on 16 vCPUs (AMD EPYC)."]}}